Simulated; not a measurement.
{"formula": "Rb2GeS3", "space_group": "C2/m", "property": "point defect", "of": {"defect": "Ba on Rb's site", "site": ["Rb", "4i", 0.082, 0, 0.3626]}, "method": {"name": "r²SCAN+rVV10 supercell at one k-point, searched from several starting structures in PBEsol, corrected for its size, and set against HSE06's band edges", "program": "VASP 6.6.1, with our DFT code for the band edges and the permittivity, and pydefect 0.10.1 for the correction"}, "notes": ["Charges from +1 to −3 were calculated, in a supercell of 48 atoms whose images lie 11.8 Å apart. There, at one mean-value k-point, away from Γ, VASP relaxed 20 defect structures with PBEsol, and then, with r²SCAN+rVV10, the best at each charge that the defect held. A relaxation stops, often at its first step in the second functional, once it is predicted to gain under 4 meV more in the first or 8 meV in the second, and that gain is counted. One that runs out of steps may have up to 50 meV left. The size correction (after Kumagai and Oba) uses a static permittivity of 6.2 to 7.6 by axis. Of two sites it is on the one that is lowest at a charge of +1, by 0.14 eV in PBEsol. Its other charges were started only there, and on another site its levels may differ.", "Only the nearest neighbours are listed, so longer bonds may be left out.", "The remaining notes are on the crystal's structure and ground state.", "The gap in r²SCAN+rVV10 is typically 20 to 30% too narrow, by our tests."], "caution": "Some of these results are doubtful; see the notes after them.", "structure": {"cell": {"a": 13.328, "b": 6.864, "c": 9.581, "beta": 124.89}, "sites": [["Rb", "4i", 0.082, 0, 0.3626], ["Rb", "4i", 0.3059, 0, 0.1844], ["Ge", "4i", 0.3804, 0, 0.8144], ["S", "4g", 0, 0.2552, 0], ["S", "4i", 0.2035, 0, 0.7739], ["S", "4i", 0.3873, 0, 0.5949]], "relaxed_in": "r²SCAN+rVV10", "starting_structure": "a measured one from the Crystallography Open Database"}, "values": {"stable_charges": null, "transition_levels": null, "formation_energy_with_fermi_level_at_valence_band_top_eV": null, "formation_energy_with_fermi_level_in_mid_gap_eV": null}, "ground_state": {"method": "r²SCAN+rVV10", "program": "our DFT code", "energy_above_hull_meV_per_atom": 0, "magnetic_order": "none"}, "notes_on_the_results": {"notes": ["The band edges are HSE06's, by our DFT code, 3.4 eV apart. Aligned by the mean electrostatic potential, HSE06's valence-band top lies 0.43 eV below r²SCAN+rVV10's, and its conduction-band bottom 0.33 eV above r²SCAN+rVV10's, whose gap is 2.64 eV with the supercell's settings. Unless it is said below, a deep level stays put while those edges move, so its depth changes by that edge's shift.", "The defect's levels aren't settled, since at a charge of −3 the whole cell rearranged. Started from the same rearrangement, the perfect supercell gains nothing that matters in PBEsol, so the rearrangement is the defect's own, and reaches too far for this cell.", "The study goes on without counting those runs of the defect, so none of the numbers below is settled. As the Fermi level rises through the gap, the defect's charge goes from +1 to 0, then −1. (+1/0) lies 2.48 eV above the valence-band top and 0.91 eV below the conduction-band bottom: its electron traps itself on and around one Ge (one with 4 S neighbours). That comes from the closed shell's own orbital, counted from the band edge, which avoids the self-interaction that spreads such a carrier. This level moves with that edge, so HSE06's shift is no part of its depth. In our tests an electron that spreads this far over its neighbours came out up to 1 eV deeper than in HSE06, where that charge often wasn't stable. (0/−1) isn't settled: it comes out 3.07 eV above the valence-band top and 0.32 eV below the conduction-band bottom, but would move towards the trapped electron's level by as much as that one is too deep. The crossing (+1/−1) doesn't depend on that, and lies 2.78 eV above the valence-band top. A missing state could only deepen the donor level.", "At a charge of +1, it has 7 S at 3.11 to 3.41 Å and 1 Ge at 3.79 Å, where Rb had 7 S at 3.24 to 3.46 Å and 1 Ge at 3.85 Å. At a charge of −1, it has 7 S at 3.00 to 3.45 Å and 1 Ge at 3.73 Å, where Rb had 7 S at 3.24 to 3.46 Å and 1 Ge at 3.85 Å. At a charge of 0 the defect has the trapped electron. 31% of its orbital is on one Ge, with 51% in all on four S nearby. The Ge's 4 bonds to S, of 2.18 to 2.28 Å, lengthen by between 0.09 and 0.20 Å.", "Formation energy, not settled: 0.19 eV with the Fermi level in mid-gap (−1.50 eV at the valence-band top and 0.66 eV at the conduction-band bottom), under the conditions of growth that favour the defect most, with chemical potentials, counted from the elements at 0 K, of −4.06 eV for Ba and −1.86 eV for Rb, in equilibrium with elemental Ge, solid Ba₂GeS₄ (structure by analogy) and solid Rb₃GeS₃ (structure by analogy). Where the energy is below zero, the defect would form until it had moved the Fermi level.", "At a charge of 0 the defect can capture a hole from the valence-band top, which frees 2.48 eV. Its luminescence isn't settled, since its levels aren't, so these numbers are only for information. The atoms then move, by 3.6 amu^½ Å in mass-weighted distance, and give 0.94 eV to phonons, so the emission peaks at 1.54 eV. Of that relaxation, 0.24 eV is the correction for the cell's size, mostly for the ions' polarisation beyond it. The motion and its forces are only those within the cell. By the forces that set off that motion, the phonons' mean energy is 35 meV, and so the Huang–Rhys factor is 27. That makes the band 0.42 eV wide at half its height in the cold, and 0.56 eV at 300 K. The two states' parabolas cross 0.63 eV up, which is the classical barrier to capture without light. Any error in HSE06's gap passes into these energies.", "At a charge of −3 at least one starting structure didn't settle, or rearranged the whole cell, and is left out.", "These further numbers aren't settled. A state at a charge of −3 isn't counted, since the whole cell rearranged. If it is counted, then by r²SCAN+rVV10's own states, at +1, −1, −2 and −3, without the trapped one, (−1/−3) lies 0.23 eV below the conduction-band bottom.", "The remaining notes are on the crystal's structure and ground state.", "Learned potentials relaxed some other structures of this formula and put them higher, and DFT didn't calculate them, so one may still be lower."], "on_the_method": {"known_error": "Twenty donors' levels were 0.15 eV from measured ones on average, but the seven deeper than 0.1 eV were 0.4 off and the worst 1.4; formation energies were 0.5 eV off for Schottky and Frenkel pairs, nearly all in halides, and a like calculation of neutral oxygen vacancies was 0.8 eV off."}}, "run_times": {"this_property": ["Our DFT code, r²SCAN single point, 2 runs (12 atoms): 7 s (30 k-points) and 13 s (108 k-points) on 4 vCPUs (AMD EPYC).", "Our DFT code, r²SCAN single point with band energies (12 atoms, 30 k-points, bands at 69 k-points): 7 s on 16 vCPUs (AMD EPYC).", "Our DFT code, r²SCAN single point with band energies (12 atoms, 30 k-points, bands at 11 k-points): 9 s on 4 vCPUs (AMD EPYC).", "Our DFT code, HSE06 single point with band energies (12 atoms, 30 k-points, bands at 2 k-points): 1.7 min on 16 vCPUs (Intel Xeon).", "Our DFT code, r²SCAN single point with band energies (12 atoms, 60 k-points, bands at 4 k-points): 12 s on 4 vCPUs (Intel Xeon).", "Our DFT code, r²SCAN DFPT Γ-point phonons, permittivity and Born charges with their ground state (12 atoms, 45 k-points, further k-points of its own for the field's response): 37 s on 16 vCPUs (Intel Xeon).", "pydefect, finite-size charge corrections, 30 runs: 2 to 3 s each on 4 vCPUs, summing to 61 s.", "Its runs, timed or not, include those on the perfect crystal, and any on an element, but not those behind its hull of competing phases."]}}